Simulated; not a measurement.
{"formula": "BaSn2O3", "space_group": "C2/c", "property": "surface energy and band edges", "of": {"face": "(1 1 1)", "termination": "Sn, with Ba at 0.21 Å beneath it as cut"}, "method": {"name": "r²SCAN on a slab, with HSE06 for the band edges that are marked so", "program": "dft", "known_error": "In our tests on ten faces, ionisation energies were on average 0.4 eV off in HSE06 and 0.8 in r²SCAN, and up to 1.1 and 1.7 too low (MgO), and seven faces' affinities 0.3 and 0.4 eV off on average, and up to 0.9 and 1.2; the surface energy is untested."}, "notes": ["The cut breaks 6.8 Ba–O (2.70 to 3.11 Å) bonds per nm², for the two new faces together.", "The slab is bare and stoichiometric. A learned potential (PET-OMat) chose its cut and starting positions, from which r²SCAN relaxed it, with its middle held. A reconstruction may have been missed.", "The values leave out spin–orbit coupling.", "The remaining notes are on the crystal's structure and ground state.", "The gap in r²SCAN is typically 20 to 30% too narrow, by our tests."], "structure": {"cell": {"a": 5.69, "b": 10.82, "c": 8.152, "beta": 90.81}, "sites": [["Ba", "4e", 0, 0.0125, 0.25], ["Sn", "8f", 0.0063, 0.3238, 0.5066], ["O", "4e", 0, 0.6285, 0.25], ["O", "8f", 0.1341, 0.1418, 0.5189]], "relaxed_in": "r²SCAN", "starting_structure": "a calculated one from the Open Quantum Materials Database", "slab": {"atoms": 60, "thickness_A": 21.3, "surface_cell": {"a": 6.11, "b": 10.01, "gamma": 74.3}}}, "values": {"surface_energy_J_per_m2": 0.3, "ionisation_energy_eV": 3.91, "electron_affinity_eV": 2.54, "ionisation_energy_hse06_eV": 4.09, "electron_affinity_hse06_eV": 2.36, "gap_at_face_eV": 1.38, "tensile_surface_stress_averaged_over_directions_N_per_m": 0.4, "outer_atoms_move_out_from_slab_middle_A": {"Sn": 0.0}}, "ground_state": {"method": "r²SCAN", "program": "dft", "energy_above_hull_meV_per_atom": 83, "magnetic_order": "none"}, "run_times": {"this_property": ["The learned potential PET-OMat, first guess at the structure, which DFT may not use (12 atoms): 9 s on 4 vCPUs (AMD EPYC).", "The learned potential PET-OMat, screening and relaxations of candidate slabs, 3 runs (at most 128 atoms): from 74 s (1 face) to 5.4 min (12 faces) on 16 vCPUs (AMD EPYC), summing to 8.0 min.", "r²SCAN relaxation in a fixed cell, 8 runs (6 k-points, cell with vacuum): from 11 s (36 atoms, 5 steps) to 29 s (60 atoms, 5 steps) on 16 vCPUs (AMD EPYC), summing to 2.6 min.", "r²SCAN single point, 6 runs (cell with vacuum): from 14 s (36 atoms, 12 k-points) to 34 s (60 atoms, 8 k-points) on 16 vCPUs (AMD EPYC), summing to 2.0 min.", "r²SCAN single point, 9 runs: from 8 s (12 atoms, 48 k-points) to 31 s (36 atoms, 4 k-points, cell with vacuum) on 4 vCPUs (AMD EPYC), summing to 3.0 min.", "r²SCAN single point with band energies, 4 runs (cell with vacuum): from 26 s (36 atoms, 12 k-points, bands at 29 k-points) to 65 s (60 atoms, 8 k-points, bands at 17 k-points) on 16 vCPUs (AMD EPYC), summing to 2.9 min.", "r²SCAN single point with band energies, 2 runs (12 atoms, bands at 1 k-point): 6 s (24 k-points) and 11 s (75 k-points) on 4 vCPUs (AMD EPYC).", "HSE06 single point with band energies (12 atoms, 75 k-points, bands at 5 k-points): 28 s on 16 vCPUs (AMD EPYC).", "HSE06 single point, 4 runs (cell with vacuum): from 3.3 min (24 atoms, 6 k-points) to 11 min (36 atoms, 4 k-points) on 16 vCPUs (AMD EPYC), summing to 27 min.", "Together these used 12 vCPU-hours.", "These runs were for 4 cuts of its faces together."]}}